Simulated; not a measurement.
{"what": "The passage of one Ni atom through graphene with a six-atom hole (one ring) whose 6 rim atoms are replaced by O.", "series": ["Metals through graphene with a six-atom hole (one ring) whose 6 rim atoms are replaced by O (the metal changes)", "Ni through openings in graphene (the opening changes)"], "method": "Plane-wave PAW DFT in our DFT code, with a smooth cutoff about 540 eV, Gaussian smearing of 0.05 eV, a dipole correction and a search for lower electronic states at each minimum and top. Structures, and every value that names no other method, are from r²SCAN+rVV10 on a shifted 2×2 k-mesh, at its own lattice constant. The values of HSE06+rVV10, rev-vdW-DF2, RPBE are single points at those structures, and not their own minima or saddles. HSE06's rVV10 has our DFT code's own fitted damping. RPBE has no dispersion. Each value under energies includes the change that r²SCAN+rVV10 gave on a shifted 4×4 k-mesh. The periodic cell is neutral, with one guest, and the sheet free-standing, with no substrate, metal film or field. Energies are static, with no zero-point or thermal terms, and with collinear spin and no spin–orbit coupling.", "search": "The learned potential PET-MAD-S 1.6 proposed the structures: it dropped the atom on up to ten spots of each face (or of one, where they're alike) and put it at 16 random places in the sheet, all within 3.4 Å of the defect's middle, and relaxed 3 ways through, of which 2 had their minima relaxed in DFT. The minima and tops given here were then relaxed in r²SCAN+rVV10, with every atom free and the cell fixed, the tops by a climbing elastic band. The atom was also dropped into the widest channel in r²SCAN+rVV10 itself. The path is the lowest over all those hops, which may be joined through copies by symmetry. Hops that looked far lower than the highest weren't climbed. No path was tried on which the atom stays behind in place of one of the sheet's, so a lower route may exist. The hops include a band down the opening's middle, which r²SCAN+rVV10 climbed with no proposal.", "lab_check": "The barriers are unchecked, as we found no measured one for a metal's passage through a known opening. Against related measurements, mostly on supported sheets or bulk crystals, r²SCAN+rVV10 missed two of our marks. Taking a top under the free atom's energy plus 0.3 eV as passable, it gave 4 of 5 reported outcomes (3 of them inferred with DFT's help), but not the only one that was blocked, Au at bilayer silica. For K on graphene it gave a binding 46% (0.46 eV) stronger, and a height just over 7% lower, than those on graphite, against marks of 25% and 7%. It met our marks on 6 bond lengths in graphene's holes (1.2% off on average; 4 are EXAFS fits of N-doped carbon powders) and on adatoms' sites and magnetism (5 of 6 right, but not Co's site).", "known_errors": "The search can miss a lower path or minimum. A second one, with other random starts and twice the effort, moved 5 of 58 random cases' barriers by over 0.1 eV: one down by 0.4 eV (53%), and four up by 8 to 14%. Another learned potential led DFT to a barrier over 0.1 eV lower in 2 of 27 (by 4 to 5%), and to such a deeper minimum in 1 of 28 (by 7% of its binding). Cells about twice as large moved 10 barriers by 0.05 eV on average (1.5% of their mean, but 45% of the smallest), and their binding energies by up to 7%, though the cases that depend most on the k-mesh weren't among them. In 4 cases VASP, on the same structures, differed by up to 0.02 eV in the barrier (at most 8%) and up to 0.13 eV in the binding energy (29% of that one).", "definitions": "A minimum counts if the guest has pulled none of the sheet's atoms from its place and lies within 4.2 Å of the defect's axis, or else only where no other was found. A landing is the lowest such one that an atom dropped from that side relaxed into, which can lie within the sheet, or at which the proposed paths stopped at over 0.5 Å from the middle on that side, if the way from there has the same top. A barrier is the path's top over that landing, so it leaves out the energy to get away again afterwards. The binding energy is the free atom's and the empty sheet's, less that of the deepest minimum that counts, which needn't lie on the path. A height is over the sheet's middle plane, as that lies about the atom. The solid metal is fcc Ni.", "doubts": ["Some of these results are doubtful; see the notes after them."], "empty_sheet": {"cell": "C60O6", "unstrained_lattice_constant_A": 2.455, "faces_are_alike": true, "widest_straight_channel_radius_to_the_nuclei_A": 2.83, "buckling_A": 0.0, "cell_moment_muB": {"r²SCAN+rVV10": 0.0, "HSE06+rVV10": 0.0, "rev-vdW-DF2": 0.0, "RPBE": 0.0}, "work_function_of_the_upper_face_eV": 4.06, "about": "This is the lowest form that was found from starts near the plain cut. One whose atoms have hopped to other sites could be lower.", "largest_move_as_the_opening_relaxed_A": 0.04}, "free_atom_moment_muB": {"r²SCAN+rVV10": 2.0, "HSE06+rVV10": 2.0, "rev-vdW-DF2": 2.0, "RPBE": 2.0}, "outcome": "In r²SCAN+rVV10 the cell's moment is 0 μB at the upper landing and 2 at the top, so the barrier assumes that the spin changes freely on the way. In its deepest minimum the guest has opened a bond of the sheet, and pushed one O 1.6 Å from its site. That minimum still counts, as each atom keeps at least half of its bonds.", "energies": {"barrier_from_above_eV": {"r²SCAN+rVV10": 1.03, "HSE06+rVV10": 0.66, "rev-vdW-DF2": 1.41, "RPBE": 1.26}, "binding_energy_eV": {"r²SCAN+rVV10": 1.4, "HSE06+rVV10": 0.79, "rev-vdW-DF2": 1.45, "RPBE": 0.73}, "top_over_the_free_atom_eV": {"r²SCAN+rVV10": -0.29, "HSE06+rVV10": -0.09, "rev-vdW-DF2": -0.31, "RPBE": 0.2}, "top_over_the_deepest_minimum_eV": {"r²SCAN+rVV10": 1.12, "HSE06+rVV10": 0.7, "rev-vdW-DF2": 1.14, "RPBE": 0.93}, "deepest_minimum_over_the_solid_metal_eV": {"r²SCAN+rVV10": 3.44}, "top_over_the_solid_metal_eV": {"r²SCAN+rVV10": 4.56}, "deepest_minimum_over_an_adatom_on_the_perfect_sheet_eV": {"r²SCAN+rVV10": -0.21, "HSE06+rVV10": -0.22, "rev-vdW-DF2": 0.06, "RPBE": 0.02}, "top_over_an_adatom_on_the_perfect_sheet_eV": {"r²SCAN+rVV10": 0.91, "HSE06+rVV10": 0.48, "rev-vdW-DF2": 1.2, "RPBE": 0.96}}, "agreement": {"barrier_from_above": "The 4 functionals span 0.75 eV (73% of r²SCAN+rVV10's value), and agree on the sign.", "binding_energy": "The 4 functionals span 0.72 eV (51% of r²SCAN+rVV10's value), and agree on the sign.", "top_over_the_free_atom": "The 4 functionals span 0.51 eV (176% of r²SCAN+rVV10's value), and differ in sign."}, "rates": {"about": "log₁₀ of the passages a second of an atom at the upper landing, by Arrhenius's law with an assumed, and not calculated, attempt frequency of 10¹³ per second. It leaves out getting away on the far side, and the atom's leaving by easier ways.", "at_100_C": {"r²SCAN+rVV10": -0.9, "HSE06+rVV10": 4.1, "rev-vdW-DF2": -6.0, "RPBE": -4.0, "spread_in_decades": 10.1}, "at_400_C": {"r²SCAN+rVV10": 5.3, "HSE06+rVV10": 8.1, "rev-vdW-DF2": 2.4, "RPBE": 3.6, "spread_in_decades": 5.6}}, "landing_from_above": {"height_A": 1.84, "nearest_neighbours_A": {"C": [1.87, 1.87]}, "guest_hirshfeld_moment_muB": 0.0, "guest_bader_charge_e": 0.29, "largest_move_of_a_sheet_atom_A": 0.22, "cell_moment_muB": {"r²SCAN+rVV10": 0.0, "HSE06+rVV10": 0.0, "rev-vdW-DF2": 0.0, "RPBE": 0.0}, "work_function_of_the_upper_face_eV": 3.71}, "deepest_minimum": {"height_A": -0.33, "nearest_neighbours_A": {"O": [1.72], "C": [1.79]}, "guest_hirshfeld_moment_muB": 0.0, "guest_bader_charge_e": 0.78, "sheet_bonds_opened": ["C–O from 1.39 to 2.49 Å"], "largest_move_of_a_sheet_atom_A": 1.56, "cell_moment_muB": {"r²SCAN+rVV10": 0.0, "HSE06+rVV10": 0.0, "rev-vdW-DF2": 0.0, "RPBE": 0.0}, "work_function_of_the_upper_face_eV": 4.09}, "top_of_the_path": {"height_A": -1.98, "nearest_neighbours_A": {"O": [2.12], "C": [2.33]}, "guest_hirshfeld_moment_muB": 1.98, "guest_bader_charge_e": 0.2, "largest_move_of_a_sheet_atom_A": 0.09, "cell_moment_muB": {"r²SCAN+rVV10": 2.0, "HSE06+rVV10": 2.0, "rev-vdW-DF2": 0.0, "RPBE": 0.0}, "work_function_of_the_upper_face_eV": 3.68, "energy_of_bending_the_sheet_alone_eV": 0.1}, "path": {"about": "From above to below, in r²SCAN+rVV10, without the finer mesh. Energies count from the landing from above, and the images' include the smearing's entropy.", "steps": [{"minimum_eV": 0.0, "height_A": 1.84, "nearest_neighbours_A": {"C": [1.87, 1.87]}}, {"hop": "climbed", "top_eV": 1.03, "images_height_A": [1.84, 1.94, 1.6, 0.97, -0.48, -1.54, -1.98, -2.0, -1.84], "images_eV": [0.0, 0.84, 0.95, 0.89, 0.86, 0.95, 1.03, 0.71, 0.0], "images_cell_moment_muB": [0.0, 2.0, 2.0, 2.2, 1.6, 2.0, 2.0, 2.0, 0.0], "its_dips_relaxed": [{"minimum_eV": 0.81, "height_A": -0.0, "nearest_neighbours_A": {"O": [2.05, 2.05]}}]}, {"minimum_eV": 0.0, "height_A": -1.84, "nearest_neighbours_A": {"C": [1.87, 1.87]}}]}, "structures": {"about": "Cartesian positions in Å, from r²SCAN+rVV10, of the guest and of 24 of the sheet's atoms about its way.", "cell": [[14.728, 0.0, 0.0], [-7.364, 12.755, 0.0], [0.0, 0.0, 14.0]], "empty": ["C -1.21 3.51 0.00", "O 0.00 2.83 0.00", "C -1.23 4.93 0.00", "C 2.43 -2.80 0.00", "O 2.45 -1.41 0.00", "O 2.45 1.41 0.00", "C 3.64 0.70 0.00", "C 1.21 3.51 0.00", "C 2.43 2.80 0.00", "C 1.23 4.93 0.00", "C 3.64 -0.70 0.00", "C 4.89 -1.40 0.00", "C 4.89 1.40 0.00", "C 3.66 3.53 0.00", "C 4.90 2.83 0.00", "C -3.64 0.70 0.00", "C -2.43 -2.80 0.00", "C -1.21 -3.51 0.00", "C -3.64 -0.70 0.00", "O -2.45 -1.41 0.00", "O -2.45 1.41 0.00", "C -2.43 2.80 0.00", "O 0.00 -2.83 0.00", "C 1.21 -3.51 0.00"], "landing_from_above": ["Ni 1.91 3.29 1.92", "C -1.23 3.51 0.00", "O -0.03 2.83 -0.07", "C -1.24 4.94 0.02", "C 2.43 -2.80 -0.02", "O 2.45 -1.41 -0.03", "O 2.46 1.39 -0.08", "C 3.65 0.69 -0.01", "C 1.17 3.50 0.21", "C 2.44 2.76 0.21", "C 1.22 4.95 0.08", "C 3.65 -0.71 -0.01", "C 4.89 -1.41 -0.01", "C 4.89 1.40 0.01", "C 3.68 3.53 0.08", "C 4.91 2.83 0.02", "C -3.64 0.71 -0.02", "C -2.43 -2.80 -0.02", "C -1.21 -3.51 -0.03", "C -3.64 -0.70 -0.02", "O -2.44 -1.41 -0.03", "O -2.45 1.42 -0.02", "C -2.44 2.81 -0.01", "O 0.00 -2.82 -0.03", "C 1.21 -3.50 -0.02"], "deepest_minimum": ["Ni 0.63 -1.94 -0.59", "C -1.20 3.49 0.05", "O 0.01 2.80 0.05", "C -1.22 4.91 0.11", "C 2.58 -2.87 0.21", "O 2.50 -1.44 0.25", "O 2.47 1.40 0.07", "C 3.67 0.71 0.10", "C 1.22 3.49 0.07", "C 2.44 2.80 0.06", "C 1.24 4.92 0.10", "C 3.69 -0.69 0.17", "C 4.92 -1.40 0.21", "C 4.91 1.42 0.06", "C 3.67 3.53 0.02", "C 4.91 2.84 0.00", "C -3.66 0.71 -0.07", "C -2.56 -2.82 -0.29", "C -1.41 -3.50 -0.69", "C -3.68 -0.70 -0.12", "O -2.52 -1.43 -0.31", "O -2.45 1.40 -0.10", "C -2.43 2.79 -0.01", "O -0.56 -2.84 -1.46", "C 1.39 -3.47 -0.05"], "top_of_the_path": ["Ni 1.81 1.61 -1.99", "C -1.22 3.51 0.00", "O 0.00 2.83 0.00", "C -1.23 4.94 0.01", "C 2.43 -2.81 0.01", "O 2.45 -1.41 0.01", "O 2.43 1.39 0.03", "C 3.66 0.68 0.01", "C 1.20 3.53 0.01", "C 2.42 2.82 -0.09", "C 1.23 4.94 0.02", "C 3.65 -0.72 0.02", "C 4.89 -1.41 0.01", "C 4.89 1.40 -0.01", "C 3.66 3.53 -0.04", "C 4.90 2.83 -0.02", "C -3.64 0.70 0.00", "C -2.43 -2.80 0.00", "C -1.21 -3.51 0.00", "C -3.64 -0.70 0.00", "O -2.44 -1.41 0.00", "O -2.45 1.41 0.00", "C -2.43 2.80 0.00", "O 0.00 -2.82 0.00", "C 1.21 -3.51 0.00"]}, "notes_on_the_results": {"doubts": ["The program couldn't confirm that the top is a first-order saddle."]}, "run_times": ["relaxation with r²SCAN+rVV10 in our DFT code (2 atoms): 4 s on 8 vCPUs (AMD EPYC).", "starting structures, relaxed by the learned potential PET-MAD-S 1.6 (66 atoms): 47 s on 4 vCPUs (AMD EPYC).", "r²SCAN+rVV10 relaxations in our DFT code, with searches for lower electronic states, 13 runs (66 to 67 atoms): 65 to 484 s each on 16 vCPUs (AMD EPYC, Intel Xeon).", "a search for resting places and paths, by the learned potential PET-MAD-S 1.6 (67 atoms): 912 s on 8 vCPUs (Intel Xeon).", "r²SCAN+rVV10 climbing elastic band in our DFT code, with a search for lower electronic states at its top, 8 runs (67 atoms): 527 to 12,585 s each on 16 vCPUs (AMD EPYC, Intel Xeon).", "single points in our DFT code, with searches for lower electronic states, by r²SCAN+rVV10, rev-vdW-DF2, RPBE, 5 runs (1 to 67 atoms): 159 to 866 s each on 16 vCPUs (AMD EPYC, Intel Xeon).", "HSE06+rVV10 single point in our DFT code, started from r²SCAN+rVV10's, with searches for lower electronic states, 4 runs (1 to 67 atoms): 24 to 48 s each on one H200.", "HSE06+rVV10 single point in our DFT code, started from r²SCAN+rVV10's, with searches for lower electronic states (67 atoms): 75 s on one H100.", "single points in our DFT code, with searches for lower electronic states, by r²SCAN+rVV10 (66 atoms): 155 s on 16 vCPUs (Intel Xeon).", "r²SCAN+rVV10 relaxation of the solid metal in our DFT code (1 atoms): 16 s on 8 vCPUs (AMD EPYC)."]}